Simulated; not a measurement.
{"formula": "MgZn2S3", "space_group": "Imm2", "property": "Seebeck coefficient against doping and temperature", "of": {"carriers": "holes"}, "method": {"name": "Boltzmann equation at a constant relaxation time, on HSE06's bands with spin–orbit coupling, as our own script fitted them to its levels and r²SCAN's", "program": "The DFT code and BoltzTraP2 26.3.1"}, "notes": ["BoltzTraP2 interpolated the bands from 276 k-points that symmetry leaves distinct, and misses further points near the edges by about 1 meV.", "Each mass is that of one parabolic band with as many holes and the same conductivity or Seebeck coefficient.", "The values without an axis are for grains of all orientations side by side.", "While one sign of carrier conducts, the coefficient depends on how the relaxation time changes with energy, and not on its length. The second set of values has scattering in proportion to the density of states, which in doped crystals missed measurements by more, nearly always falling short, and sometimes had the wrong sign.", "Doping only moves the Fermi level in the static crystal's bands, which is crude at 10²¹ per cm³. Phonon drag and polarons are left out, and whether the crystal can be so doped or so heated isn't calculated.", "The remaining notes are on the crystal's structure and ground state.", "The gap in r²SCAN is typically 20 to 30% too narrow, by our tests."], "caution": "Some of these results are doubtful; see the notes after them.", "values": {"net_doping_per_cm3": [1e+18, 1e+19, 1e+20, 1e+21], "seebeck_coefficient_microvolt_per_K": {"300 K": [597, 400, 218, 82], "600 K": [709, 511, 316, 142], "900 K": [765, 567, 370, 183]}, "seebeck_coefficient_with_scattering_by_density_of_states_microvolt_per_K": {"300 K": [503, 309, 144, 53], "600 K": [632, 434, 246, 101], "900 K": [700, 502, 308, 137]}, "seebeck_coefficient_by_axis_microvolt_per_K": {"a": {"300 K": [587, 391, 210, 80], "600 K": [702, 505, 311, 140], "900 K": [761, 563, 366, 181]}, "b": {"300 K": [613, 416, 230, 85], "600 K": [718, 520, 324, 144], "900 K": [771, 572, 375, 186]}, "c": {"300 K": [597, 400, 217, 82], "600 K": [708, 510, 316, 142], "900 K": [764, 566, 369, 182]}}, "conductivity_over_relaxation_time_1e18_per_ohm_m_s": {"300 K": [0.027, 0.27, 2.6, 27], "600 K": [0.026, 0.26, 2.6, 26], "900 K": [0.026, 0.26, 2.6, 26]}, "conductivity_over_relaxation_time_by_axis_1e18_per_ohm_m_s": {"a": {"300 K": [0.034, 0.34, 3.3, 31], "600 K": [0.032, 0.31, 3.1, 30], "900 K": [0.03, 0.3, 3.0, 30]}, "b": {"300 K": [0.02, 0.2, 2.1, 24], "600 K": [0.022, 0.22, 2.3, 24], "900 K": [0.023, 0.23, 2.3, 23]}, "c": {"300 K": [0.026, 0.26, 2.5, 25], "600 K": [0.025, 0.25, 2.5, 25], "900 K": [0.025, 0.25, 2.5, 25]}}, "fermi_level_below_the_valence_band_top_eV": {"300 K": [-0.1, -0.04, 0.03, 0.15], "600 K": [-0.28, -0.16, -0.03, 0.14], "900 K": [-0.47, -0.29, -0.11, 0.11]}, "conductivity_mass_in_electron_masses": {"300 K": [1.1, 1.1, 1.1, 1.1], "600 K": [1.1, 1.1, 1.1, 1.1], "900 K": [1.1, 1.1, 1.1, 1.1]}, "seebeck_mass_in_electron_masses": {"300 K": [2.2, 2.2, 2.4, 2.9], "600 K": [2.7, 2.7, 2.7, 2.8], "900 K": [2.7, 2.7, 2.7, 2.8]}, "highest_power_factor_over_relaxation_time_1e10_W_per_m_K2_s": {"300 K": 18, "600 K": 53, "900 K": 87}, "doping_at_that_power_factor_per_cm3": {"300 K": 7e+20, "600 K": 1e+21, "900 K": 1e+21}, "seebeck_coefficient_at_that_power_factor_microvolt_per_K": {"300 K": 101, "600 K": 142, "900 K": 183}, "gap_of_these_bands_eV": 3.67}, "structure": {"cell": {"a": 3.869, "b": 11.63, "c": 5.489}, "sites": [["Mg", "2a", 0, 0, 0], ["Zn", "4d", 0, 0.3315, 0.001], ["S", "2b", 0, 0.5, 0.2335], ["S", "4d", 0, 0.1716, 0.2585]], "relaxed_in": "r²SCAN", "starting_structure": "a calculated one from the Alexandria database"}, "ground_state": {"method": "r²SCAN", "program": "dft", "energy_above_hull_meV_per_atom": 21, "magnetic_order": "none"}, "notes_on_the_results": {"notes": ["The bands are r²SCAN's, corrected by a fit to HSE06's own levels at 63 k-points. Near the edges the fit misses a point that is left out of it by about 2 meV, on average.", "The bands have a gap of 3.67 eV, against a gap of 3.08 eV in r²SCAN with spin–orbit coupling.", "Within 0.3 eV of their top, the valence bands have maxima at Γ (one valley, shared by 2 bands) and at Γ (one valley, 0.08 eV lower).", "The highest power factor is sought among the dopings of 10¹⁷ to 10²¹ per cm³ that give the coefficient the carriers' own sign, and leave the Fermi level within 0.5 eV of the gap. At 600 and 900 K it is still rising at one of those limits."], "on_the_method": {"known_error": "In our only tests with gaps over 1 eV in r²SCAN, on three oxides and TiCoSb, whose gaps reach 2.2 eV, it fell short of all 14 measured coefficients, typically by a third."}}, "run_times": {"this_property": ["r²SCAN+SOC single point with band energies, 3 runs (6 atoms, 72 k-points): from 13 s (bands at 76 k-points) to 18 s (bands at 65 k-points) on 16 vCPUs (AMD EPYC), summing to 47 s.", "r²SCAN+SOC single point with band energies, 2 runs (6 atoms, 72 k-points): 21 s (bands at 15 k-points) and 23 s (bands at 24 k-points) on 4 vCPUs (AMD EPYC).", "Gaussian-process model of a hybrid's correction to the bands, 3 runs: 1 to 2 s each on 4 vCPUs (AMD EPYC), summing to 5 s.", "HSE06+SOC single point with band energies, 2 runs (6 atoms, 48 k-points, light settings): 78 s (bands at 20 k-points) and 81 s (bands at 28 k-points) on 16 vCPUs (AMD EPYC).", "BoltzTraP2, band interpolation and Boltzmann transport (6 atoms, 10 bands, 276 irreducible k-points): 5 s on 4 vCPUs (AMD EPYC).", "BoltzTraP2, band interpolation and search for valleys (6 atoms, 10 bands, 276 irreducible k-points): 3 s on 4 vCPUs (AMD EPYC).", "Together these used 59 vCPU-minutes."]}}